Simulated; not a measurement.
{"formula": "Cu2CdSiSe3S", "space_group": "Cm", "property": "effective masses", "method": {"name": "r²SCAN without spin–orbit coupling or phonons, as the bare bands' conductivity masses, averaged over each edge's carriers at 300 K", "program": "The DFT code and BoltzTraP2 26.3.1"}, "notes": ["A carrier's mass is the harmonic mean over directions.", "The distance to the next band is the least at one k-point, among the states within 0.1 eV of the edge.", "The remaining notes are on the crystal's structure and ground state.", "r²SCAN puts Cu's and Ag's filled d levels too high, so such a compound's gap is typically 0.6 to 1.1 eV too narrow, and can close."], "caution": "Some of these results are doubtful; see the notes after them.", "values": {"electron_mass_mₑ": 0.15, "electron_masses_by_direction_mₑ": {"at 12° from the normal to the bc plane": 0.15, "along b": 0.15, "at 12° from c": 0.16}, "electron_density_of_states_mass_mₑ": 0.14, "effective_density_of_conduction_states_at_300_K_per_cm3": 1.4e+18, "conduction_bottom_at": "Γ", "distance_to_the_next_conduction_band_eV": 1.03, "hole_mass_mₑ": 0.87, "hole_masses_by_direction_mₑ": {"at 5° from the normal to the bc plane": 0.59, "along b": 0.95, "at 5° from c": 1.4}, "hole_density_of_states_mass_mₑ": 1.8, "effective_density_of_valence_states_at_300_K_per_cm3": 6.2e+19, "valence_top_at": "Γ", "distance_to_the_next_valence_band_eV": 0.0}, "structure": {"cell": {"a": 7.997, "b": 8.022, "c": 6.658, "beta": 126.3}, "sites": [["Cu", "4b", 0, 0.2357, 0], ["Cd", "2a", 0.4883, 0, 0.4791], ["Si", "2a", 0.9994, 0, 0.4805], ["Se", "2a", 0.6422, 0, 0.2172], ["Se", "4b", 0.1273, 0.2235, 0.7484], ["S", "2a", 0.0897, 0, 0.2321]], "relaxed_in": "r²SCAN", "starting_structure": "a calculated one from the Open Quantum Materials Database"}, "ground_state": {"method": "r²SCAN", "program": "dft", "energy_above_hull_meV_per_atom": 7, "magnetic_order": "none"}, "notes_on_the_results": {"notes": ["Two bands meet at the valence top.", "The gap of these bands, 0.92 eV, is well under HSE06's with spin–orbit coupling, 1.65, so a light band's mass is probably too light."], "on_the_method": {"known_error": "These bands' gap is far from HSE06's, which our tests don't cover, and a light band's mass can then be off by a factor of two or more."}}, "run_times": {"this_property": ["r²SCAN single point with band energies (8 atoms, 128 k-points, bands at 89 k-points): 29 s on 4 vCPUs (AMD EPYC).", "r²SCAN single point with band energies, 4 runs (8 atoms, 128 k-points): from 19 s (bands at 320 k-points) to 30 s (bands at 286 k-points) on 16 vCPUs, summing to 94 s.", "BoltzTraP2, band interpolation and Boltzmann transport (8 atoms, 4 bands, 614 irreducible k-points): 6 s on 4 vCPUs (Intel Xeon).", "Together these used 27 vCPU-minutes."]}}